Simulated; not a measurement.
{"series": "Core levels after a step on bare Mo(110): a precursor of Mo dissociates at its bond to Cl", "what_changes": "the rest of the precursor", "about": "These values are gathered from the members' own records, and the series may have further members that aren't given here. A pair of members is compared in the methods that have both. The methods disagree on it if two put it in opposite orders, each by more than any stated margin, and it's otherwise too close to tell if one is within that margin. Signs are counted likewise. A percentage is null where the mean size is within the margin. Agreement between methods doesn't show that they're right.", "quantities": [{"quantity": "Mo 3d5/2 binding energy from the Fermi level, in eV", "methods_and_checks": ["Plane-wave PAW DFT in VASP 6.6.1, as the difference of total energies with and without a core hole, corrected on a surface for the hole's periodic images. Each functional takes the same structure, which r²SCAN+rVV10 in our DFT code relaxed, mostly from a learned potential's proposal. Each element's binding energies are tied to one measured line, so the functionals' agreement on their size shows little, and it's their changes between members that test them. The runs have a frozen core, and on our test molecules r²SCAN's 2p shifts of Al, Si, P and S were on average 6 to 7% larger than all-electron PySCF's, by up to 0.6 eV, and some metals' were off by as large a share or more. A small shift whose initial- and final-state parts nearly cancel can be off by a larger one. A member with unlike atoms of an element gives the sort that its note names. Unless the quantity names an element, that atom can be of another element from one member to the next, as the one that binds comes first. Outside metals each face has its own zero, its vacuum level, so a change of binding energy between faces includes that of their potentials, and spectra wouldn't show it as it stands. Members can differ in their site and coverage, and their own records have the known errors."], "members": [{"member": "MoCl₅", "note": "3d5/2 of Mo in Cl4Mo, bonded to 4 Cl, and to 3 Mo of the surface; its own record has a doubt; its sort is unchecked against measurements", "r²SCAN": 227.8, "RPBE": 227.8, "PBEsol": 227.82}, {"member": "MoOCl₄", "note": "3d5/2 of Mo in Cl3MoO, bonded to O and 3 Cl, and to 3 Mo of the surface; its own record has a doubt; its sort is unchecked against measurements", "r²SCAN": 228.62, "RPBE": 228.52, "PBEsol": 228.51}], "agreement": {"margin": 0.1, "all methods": {"on_each_member's_sign": {"agree": 2, "disagree": 0}, "on_each_pair's_order": {"agree": 1, "disagree": 0}}, "RPBE against r²SCAN": {"on_each_member's_sign": {"agree": 2, "disagree": 0}, "on_each_pair's_order": {"agree": 1, "disagree": 0}, "mean_difference": -0.05, "mean_absolute_difference_as_percent_of_the_mean_size": 0.0, "mean_absolute_difference_in_changes_between_members_as_percent_of_their_mean_size": 12.2}, "PBEsol against r²SCAN": {"on_each_member's_sign": {"agree": 2, "disagree": 0}, "on_each_pair's_order": {"agree": 1, "disagree": 0}, "mean_difference": -0.045, "mean_absolute_difference_as_percent_of_the_mean_size": 0.0, "mean_absolute_difference_in_changes_between_members_as_percent_of_their_mean_size": 15.9}}}, {"quantity": "Cl 2p3/2 binding energy from the Fermi level, in eV", "methods_and_checks": ["Plane-wave PAW DFT in VASP 6.6.1, as the difference of total energies with and without a core hole, corrected on a surface for the hole's periodic images. Each functional takes the same structure, which r²SCAN+rVV10 in our DFT code relaxed, mostly from a learned potential's proposal. Each element's binding energies are tied to one measured line, so the functionals' agreement on their size shows little, and it's their changes between members that test them. The runs have a frozen core, and on our test molecules r²SCAN's 2p shifts of Al, Si, P and S were on average 6 to 7% larger than all-electron PySCF's, by up to 0.6 eV, and some metals' were off by as large a share or more. A small shift whose initial- and final-state parts nearly cancel can be off by a larger one. A member with unlike atoms of an element gives the sort that its note names. Unless the quantity names an element, that atom can be of another element from one member to the next, as the one that binds comes first. Outside metals each face has its own zero, its vacuum level, so a change of binding energy between faces includes that of their potentials, and spectra wouldn't show it as it stands. Members can differ in their site and coverage, and their own records have the known errors."], "members": [{"member": "MoCl₅", "note": "2p3/2 of Cl, bonded to 3 Mo of the surface; its own record has a doubt; its sort is unchecked against measurements", "r²SCAN": 199.33, "RPBE": 199.36, "PBEsol": 199.41}, {"member": "MoOCl₄", "note": "2p3/2 of Cl, bonded to 3 Mo of the surface; its own record has a doubt; its sort is unchecked against measurements", "r²SCAN": 199.39, "RPBE": 199.41, "PBEsol": 199.46}], "agreement": {"margin": 0.1, "all methods": {"on_each_member's_sign": {"agree": 2, "disagree": 0}, "on_each_pair's_order": {"agree": 0, "disagree": 0, "too_close_to_tell": 1}}, "RPBE against r²SCAN": {"on_each_member's_sign": {"agree": 2, "disagree": 0}, "on_each_pair's_order": {"agree": 0, "disagree": 0, "too_close_to_tell": 1}, "mean_difference": 0.025, "mean_absolute_difference_as_percent_of_the_mean_size": 0.0, "mean_absolute_difference_in_changes_between_members_as_percent_of_their_mean_size": null}, "PBEsol against r²SCAN": {"on_each_member's_sign": {"agree": 2, "disagree": 0}, "on_each_pair's_order": {"agree": 0, "disagree": 0, "too_close_to_tell": 1}, "mean_difference": 0.075, "mean_absolute_difference_as_percent_of_the_mean_size": 0.0, "mean_absolute_difference_in_changes_between_members_as_percent_of_their_mean_size": null}}}, {"quantity": "shift from the substrate's own line, of a surface atom that the species has changed, in eV", "methods_and_checks": ["Plane-wave PAW DFT in VASP 6.6.1, as the difference of total energies with and without a core hole, corrected on a surface for the hole's periodic images. Each functional takes the same structure, which r²SCAN+rVV10 in our DFT code relaxed, mostly from a learned potential's proposal. Each element's binding energies are tied to one measured line, so the functionals' agreement on their size shows little, and it's their changes between members that test them. The runs have a frozen core, and on our test molecules r²SCAN's 2p shifts of Al, Si, P and S were on average 6 to 7% larger than all-electron PySCF's, by up to 0.6 eV, and some metals' were off by as large a share or more. A small shift whose initial- and final-state parts nearly cancel can be off by a larger one. A member with unlike atoms of an element gives the sort that its note names. Unless the quantity names an element, that atom can be of another element from one member to the next, as the one that binds comes first. Outside metals each face has its own zero, its vacuum level, so a change of binding energy between faces includes that of their potentials, and spectra wouldn't show it as it stands. Members can differ in their site and coverage, and their own records have the known errors."], "members": [{"member": "MoCl₅", "note": "3d5/2 of surface Mo bonded to 10 Mo, and to Mo and Cl of the species; its own record has a doubt; its sort is unchecked against measurements", "r²SCAN": -0.18, "RPBE": -0.18, "PBEsol": -0.19}, {"member": "MoOCl₄", "note": "3d5/2 of surface Mo bonded to 10 Mo, and to Cl of the species; its own record has a doubt; its sort is unchecked against measurements", "r²SCAN": -0.14, "RPBE": -0.16, "PBEsol": -0.16}], "agreement": {"margin": 0.1, "all methods": {"on_each_member's_sign": {"agree": 2, "disagree": 0}, "on_each_pair's_order": {"agree": 0, "disagree": 0, "too_close_to_tell": 1}}, "RPBE against r²SCAN": {"on_each_member's_sign": {"agree": 2, "disagree": 0}, "on_each_pair's_order": {"agree": 0, "disagree": 0, "too_close_to_tell": 1}, "mean_difference": -0.01, "mean_absolute_difference_as_percent_of_the_mean_size": 6.2, "mean_absolute_difference_in_changes_between_members_as_percent_of_their_mean_size": null}, "PBEsol against r²SCAN": {"on_each_member's_sign": {"agree": 2, "disagree": 0}, "on_each_pair's_order": {"agree": 0, "disagree": 0, "too_close_to_tell": 1}, "mean_difference": -0.015, "mean_absolute_difference_as_percent_of_the_mean_size": 9.4, "mean_absolute_difference_in_changes_between_members_as_percent_of_their_mean_size": null}}}]}